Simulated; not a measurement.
{"formula": "BaSrO2", "space_group": "R-3m", "property": "point defect", "of": {"defect": "interstitial Ba"}, "method": {"name": "DD-RSH-CAM supercell at one k-point, with the atoms held where r²SCAN left them after a search in PBEsol, and corrected for its size", "program": "VASP 6.6.1, with our DFT code for the band gap and the permittivities, and pydefect 0.10.1 for the correction", "known_error": "This sort of defect wasn't checked systematically, but donors' levels deeper than 0.1 eV were 0.4 eV from measured ones on average, and anion vacancies' 0.2 eV."}, "notes": ["Charges from +2 to −2 were calculated, in a supercell of 48 atoms whose images lie 10.0 Å apart. There, at one mean-value k-point, away from Γ, VASP relaxed eleven defect structures with PBEsol, and then, with r²SCAN, the best at each charge that the defect held. A relaxation stops, often at its first step in the second functional, once it is predicted to gain under 4 meV more in the first or 8 meV in the second, and that gain is counted. One that runs out of steps may have up to 50 meV left. The size correction (after Kumagai and Oba) uses a static permittivity of 28 to 29 by axis.", "VASP then ran DD-RSH-CAM on four of the defect's structures and on the perfect cell, with the atoms held. Those are the states that were stable in r²SCAN or might become so, and the hybrid hasn't tested any other charge. The valence-band top is the perfect cell's highest level, moved by r²SCAN's step from its k-point to the true top, and the gap of 5.4 eV is DD-RSH-CAM's by our DFT code. DD-RSH-CAM's share of exact exchange falls from 100% at short range to 27% at long range, which is the inverse of the crystal's electronic permittivity, and is half way between at 0.4 Å.", "Only its likeliest places were calculated, so a lower one may have been missed.", "The remaining notes are on the crystal's structure and ground state.", "The gap in r²SCAN is typically 20 to 30% too narrow, by our tests."], "caution": "Some of these results are doubtful; see the notes after them.", "structure": {"cell": {"a": 3.775, "c": 18.621}, "sites": [["Ba", "3a", 0, 0, 0], ["Sr", "3b", 0, 0, 0.5], ["O", "6c", 0, 0, 0.2448]], "relaxed_in": "r²SCAN", "starting_structure": "a calculated one from the Materials Project"}, "values": {"stable_charges": null, "transition_levels": null}, "ground_state": {"method": "r²SCAN", "program": "our DFT code", "energy_above_hull_meV_per_atom": 23, "magnetic_order": "none"}, "notes_on_the_results": {"notes": ["Its levels in DD-RSH-CAM aren't settled, since at a charge of 0, −1 and −2 a carrier has a wide orbital, which in so small a cell gains up to 0.5 eV too much by exchange with itself.", "Counting from the valence-band top, the study from r²SCAN's energies, in HSE06's gap of 4.0 eV, has (+2/0) unsettled at 3.86 eV. Not all of that study's levels are settled.", "These further numbers aren't settled. By DD-RSH-CAM's own states, at +2, 0, −1 and −2, (+2/0) lies 0.60 eV below the conduction-band bottom, (0/−1) lies 0.23 eV below the conduction-band bottom and (−1/−2) lies 0.17 eV below the conduction-band bottom. The energy of an electron in a wide orbital depends on the cell. At its one k-point, the perfect crystal's lowest empty level lies 0.36 eV above the conduction-band bottom, and the electron gains up to 0.49 eV by exchange with itself.", "The remaining notes are on the crystal's structure and ground state.", "Learned potentials relaxed some other structures of this formula and put them higher, and DFT didn't calculate them, so one may still be lower."]}, "run_times": {"this_property": ["Our DFT code, r²SCAN DFPT permittivity and Born charges with their ground state (4 atoms, 108 k-points, further k-points of its own for the field's response): 5 s on 4 vCPUs (AMD EPYC 9R45).", "Our DFT code, RPA@r²SCAN dielectric matrix at one q-point with its ground state (4 atoms, 4 k-points, 688 empty bands, 150 eV screening cutoff): 3 s on 4 vCPUs (AMD EPYC).", "Our DFT code, DD-RSH-CAM single point (4 atoms, 64 k-points): 10 s on 16 vCPUs (Intel Xeon).", "Our DFT code, r²SCAN single point (4 atoms, 108 k-points): 3 s on 4 vCPUs (Intel Xeon 6975P-C).", "Our DFT code, HSE06 single point (4 atoms, 64 k-points): 4 s on 16 vCPUs (AMD EPYC).", "Our DFT code, r²SCAN single point with band energies (4 atoms, 256 k-points, bands at 4 k-points): 4 s on 4 vCPUs (AMD EPYC 9R45).", "Our DFT code, r²SCAN DFPT Γ-point phonons, permittivity and Born charges with their ground state (4 atoms, 108 k-points, further k-points of its own for the field's response): 30 s on 4 vCPUs (Intel Xeon Platinum 8259CL).", "pydefect, finite-size charge corrections, 21 runs: 1 to 3 s each on 4 vCPUs, summing to 44 s.", "Its runs, timed or not, include those on the perfect crystal, and the semilocal search for the defect's structures."]}}